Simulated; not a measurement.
{"subject": "Diffusion of one Mo adatom on Co(0001) with Mn in a quarter of its top layer", "series": ["Adatoms on Co(0001) with Mn in a quarter of its top layer, in which the adatom changes", "Mo adatoms on Co(0001), with a solute in a quarter of its top layer, in which the solute changes"], "substrate": "The cell has Co₆₀Mn₄ and one adatom, in 10.06 × 10.06 Å at 60°, and is 22.0 Å high. It was cut from the hcp crystal (a = 2.516 Å in RPBE, and r²SCAN+rVV10's c/a of 1.626), with close-packed rows along x, and its lowest 32 atoms are held. The added element's arrangement is a chosen model, p(2×2), and wasn't compared with others, such as mixed, clustered or misfitted ones. In RPBE the slab's moments of over 0.3 μB are all parallel. The clean slab was relaxed in each semilocal method, also from one random shake, which found nothing lower by over 0.02 eV. No other reconstruction was tried, whatever the real face does.", "method": {"RPBE": "Plane-wave PAW in the DFT code, with a cutoff of 420 eV (the middle of a smooth one), 3 × 3 k-points centred on Γ, Gaussian smearing of 0.15 eV extrapolated to zero, and a dipole correction. Spin is collinear, with a free moment. Each site and saddle is converged to 0.03 eV/Å on DFT's own forces, and each saddle's DFT curvature along its path is negative or nearly zero, unless a doubt says otherwise. Forces had an SCF tolerance of 1e-6 eV an atom, which is looser than the default. Each energy had the default, and the program's search for lower electronic states. In a magnetic slab that search keeps the order of the slab's moments.", "r²SCAN+rVV10": "Converged in the same way at its own lattice constant (-2.1%), with a cutoff of 510 eV. RPBE's points didn't give its barriers, so it had a search of its own, from those paths.", "search": "The learned potential PET-OMat-S v1.0.0, corrected to this case's 17 RPBE points, proposed the structures. From 10 unlike places it found 3 sites and traced 1 path between sites, and 5 exchanges with one surface atom, of which DFT followed the lowest if it came within about 0.6 eV of the hops. Every energy here is DFT's, but which sites a saddle joins, and the stability of each point in other directions, rest on that corrected potential. An exchange that DFT didn't follow can still end far below the adatom's lowest site.", "left_out": "The energies have no zero-point or thermal part, and no spin–orbit coupling. The cell is neutral, and the surface has no defects but those named."}, "known_errors": ["No measurement on a strained, capped, alloyed or partly covered metal was compared. Against 87 measured barriers on flat faces, mostly of metals, r²SCAN+rVV10's median error is 26% (0.08 eV), more often too high than too low, which misses our mark of 20%. Between cases that share an adatom or a substrate and differ by over 0.1 eV, it has the right order in 169 of 186 pairs, with a mean error of 47% of the mean difference. The measurements have errors too, and those of different laboratories sometimes differ severalfold. On the 67 that all three have, the median errors are 25% in r²SCAN+rVV10, 26% in PBEsol and 19% in RPBE.", "Against 26 measured adsorption energies of metal atoms, nearly all on metals, r²SCAN+rVV10's median error is 26% (0.53 eV; always guessing the measured median gives 15%), and it binds too strongly in 21. That misses our mark of 10%.", "A harder search from other starts, begun on another potential, was made for 24 random cases of this sort. It changed none of 31 barriers by over 0.03 eV, and 2 more had a value in only one of the searches. Rearranged structures are only met by chance, and it met one over 0.1 eV below the usual search's lowest in 1 of those cases. In one its lowest site was 1.6 eV (20%) higher.", "In 15 random cases on flat metals, two more layers with a finer k-mesh and more vacuum changed barriers by a mean of 0.01 eV (2% of their mean size) and at most 0.03 eV, and adsorption energies by a mean of 0.04 eV (1% or less of their mean size) and at most 0.14 eV. In 1 case the larger cell gave no barrier. In one more the two cells' lowest sites were unlike structures, 2.8 eV apart.", "In 11 random cases on flat metals, a wider cell changed barriers by a mean of 0.01 eV (3% of their mean size) and at most 0.07 eV, and adsorption energies by a mean of 0.04 eV (1% of their mean size) and at most 0.11 eV. In one more the two cells' lowest sites were unlike structures, 1.1 eV apart."], "meanings": "An adsorption energy is from the clean slab and the free atom, and is negative where the atom binds. A barrier for hopping is the highest saddle on the lowest route that was found from the adatom's lowest site to a copy of it, less that site's energy. A structure counts as rearranged, and not as a site, if an atom of the slab has left its place, or if the adatom lies over 2 Å below where it would touch the slab from above (by covalent radii).", "energies_eV": {"barrier for hopping, in the easiest direction": {"RPBE": 0.546, "r²SCAN+rVV10": 0.636}, "adsorption energy": {"RPBE": -4.084, "r²SCAN+rVV10": -3.906}}, "rates_per_second": {"about": "At 25, 100, 250 and 400 °C, for crossing one copy of that saddle from the site that its barrier counts from, by transition-state theory with no tunnelling or recrossing. Every method takes RPBE's prefactors, which treat the adatom alone, on a held slab, as a quantum harmonic oscillator. The prefactors haven't been checked against measurements, and an error of 0.1 eV in a barrier changes a rate 49-fold at 25 °C and 5.6-fold at 400 °C.", "hopping, in the easiest direction": {"prefactor": "4.8e12, 4.7e12, 4.7e12, 4.7e12 (from vibrations of 3.4, 3.4 and 6.5 THz at the site, and 2.7 and 5.9 THz across the saddle)", "RPBE": "2.8e3, 2.0e5, 2.6e7, 3.8e8", "r²SCAN+rVV10": "8.5e1, 1.2e4, 3.5e6, 8.1e7"}}, "routes_in_RPBE": {"barrier for hopping, in the easiest direction": "Routes of this height span the whole plane. On the corrected potential one of them has 2 moves, of 2.5 and 2.5 Å, and advances by (5.0, 0.0) Å."}, "sites_and_saddles_in_RPBE": {"lowest site": {"place": "an hcp hollow (above an atom of the second layer)", "nearest_neighbours_A": "3 Co at 2.23", "height_over_the_clean_slab's_outermost_atom_A": 1.3, "most_displaced_atom_of_the_slab": "Co, by 0.10 Å", "adatom's_Bader_charge_e": 0.27, "adatom's_Hirshfeld_moment_muB_along_the_top_layer's": -0.93, "change_in_the_work_function_eV": -0.63, "atoms_around_the_adatom_A": "Mo 0.00 0.00 0.00; Co 0.00 1.53 -1.62; Co -1.33 -0.77 -1.62; Co 1.33 -0.77 -1.62; Mn 0.00 -2.86 -1.31; Mn -2.48 1.43 -1.31; Mn 2.48 1.43 -1.31; Co 0.00 0.00 -3.64; Co -2.51 -2.91 -1.69; Co -3.77 -0.72 -1.69; Co -1.26 3.63 -1.69; Co 2.51 -2.91 -1.69; Co 1.26 3.63 -1.69; Co 3.77 -0.72 -1.69"}, "saddle of the hop": {"energy_over_the_lowest_site_eV": 0.546, "place": "0.3 Å from an fcc hollow (above no atom of the second layer)", "nearest_neighbours_A": "2 Co at 2.25, 1 Mn at 2.27", "height_over_the_clean_slab's_outermost_atom_A": 1.36, "most_displaced_atom_of_the_slab": "Mn, by 0.16 Å", "adatom's_Bader_charge_e": 0.26, "adatom's_Hirshfeld_moment_muB_along_the_top_layer's": -1.37, "change_in_the_work_function_eV": -0.58, "adatom's_rough_share_of_the_motion_along_the_path": 0.85, "atoms_around_the_adatom_A": "Mo 0.00 0.00 0.00; Co 1.36 0.46 -1.74; Co -1.36 0.46 -1.73; Mn 0.00 -1.69 -1.52; Co 0.00 2.62 -1.68; Co 2.50 -1.73 -1.70; Co -2.50 -1.73 -1.70; Mn 2.51 2.63 -1.36; Mn -2.51 2.63 -1.36; Co 0.00 1.19 -3.71; Co 1.26 -0.99 -3.71; Co -1.26 -0.99 -3.71; Co 3.78 0.46 -1.75; Co -3.78 0.46 -1.75"}, "other site 1": {"energy_over_the_lowest_site_eV": 0.167, "place": "0.2 Å from an hcp hollow (above an atom of the second layer)", "nearest_neighbours_A": "1 Mn at 2.06, 2 Co at 2.32", "height_over_the_clean_slab's_outermost_atom_A": 1.28, "most_displaced_atom_of_the_slab": "Mn, by 0.34 Å", "adatom's_Bader_charge_e": 0.28, "adatom's_Hirshfeld_moment_muB_along_the_top_layer's": -0.67, "change_in_the_work_function_eV": -0.57, "atoms_around_the_adatom_A": "Mo 0.00 0.00 0.00; Mn 0.00 1.29 -1.61; Co -1.30 -0.99 -1.64; Co 1.30 -0.99 -1.64; Co -2.46 1.21 -1.61; Co 2.46 1.21 -1.60; Co 0.00 -3.13 -1.63; Co 0.00 -0.25 -3.63; Co 1.25 3.38 -1.65; Co -1.25 3.38 -1.65"}}, "in_the_other_searches": {"r²SCAN+rVV10": {"lowest site": {"place": "an fcc hollow (above no atom of the second layer)", "nearest_neighbours_A": "3 Co at 2.27", "size_of_the_adatom's_moment_muB": 1.18}, "saddle of the easiest hop": {"place": "0.4 Å from a bridge", "nearest_neighbours_A": "1 Mn at 2.22, 1 Co at 2.24, 1 Co at 2.49", "size_of_the_adatom's_moment_muB": 2.13}}}, "clean_surface": {"work_function_eV": {"RPBE": 4.51, "r²SCAN+rVV10": 4.47}, "top_layer's_d_band_centre_from_the_Fermi_level_eV": {"RPBE": {"Co": -1.25, "Mn": -0.21}}, "largest_Hirshfeld_moment_of_an_atom_muB": {"RPBE": 3.58, "r²SCAN+rVV10": 4.08}}, "free_atom": {"moment_muB": {"RPBE": 6.0, "r²SCAN+rVV10": 6.0}}, "run_times": ["r²SCAN+rVV10 relaxation of a bulk metal in the DFT code (2 atoms): 14 s on 8 vCPUs (AMD EPYC).", "r²SCAN+rVV10 relaxation of a clean slab (64 atoms): 378 s on 16 vCPUs (AMD EPYC).", "RPBE relaxation of a bulk metal in the DFT code (2 atoms): 13 s on 8 vCPUs (AMD EPYC).", "RPBE relaxation of a clean slab, 2 runs (64 atoms): 89 to 231 s each on 16 vCPUs (Intel Xeon).", "search for sites and paths on the learned potential PET-OMat-S v1.0.0 (65 atoms): 144 s on 8 vCPUs (AMD EPYC).", "RPBE single points that steer the search in the DFT code, 4 runs (65 atoms): 139 to 433 s each on 16 vCPUs (AMD EPYC, Intel Xeon).", "search for sites and paths on the learned potential PET-OMat-S v1.0.0, corrected to the DFT points so far, 7 runs (65 atoms): 97 to 349 s each on 8 vCPUs (AMD EPYC, Intel Xeon).", "RPBE points that settle a minimum, and its search for lower states, in the DFT code, 2 runs (65 atoms): 445 to 468 s each on 16 vCPUs (AMD EPYC).", "RPBE points that settle a saddle, and its search for lower states, in the DFT code (65 atoms): 342 s on 16 vCPUs (AMD EPYC).", "RPBE single point of a clean slab, with the search for lower states, in the DFT code (64 atoms): 142 s on 16 vCPUs (AMD EPYC).", "RPBE states of a free atom in the DFT code (1 atoms): 9 s on 8 vCPUs (AMD EPYC).", "RPBE single points for the adatom's vibrations in the DFT code, 2 runs (65 atoms): 243 to 291 s each on 16 vCPUs (AMD EPYC).", "r²SCAN+rVV10 single point of a clean slab, with the search for lower states, in the DFT code (64 atoms): 355 s on 16 vCPUs (AMD EPYC).", "r²SCAN+rVV10 states of a free atom in the DFT code (1 atoms): 32 s on 8 vCPUs (AMD EPYC).", "r²SCAN+rVV10 points that settle a minimum, and its search for lower states, in the DFT code, 2 runs (65 atoms): 578 to 1,555 s each on 16 vCPUs (AMD EPYC).", "r²SCAN+rVV10 points that settle a saddle, and its search for lower states, in the DFT code (65 atoms): 1,355 s on 16 vCPUs (AMD EPYC).", "r²SCAN+rVV10 single points that steer the search in the DFT code, 3 runs (65 atoms): 402 to 813 s each on 16 vCPUs (AMD EPYC, Intel Xeon)."]}